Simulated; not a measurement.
{"formula": "La3Ni4Ga2", "space_group": "C2/m", "property": "phonon-limited electrical resistivity", "method": {"name": "Harmonic phonons and their coupling to the electrons by linear response in r²SCAN, without spin–orbit coupling, and then the Boltzmann equation, whose result our own script scales to the converged plasma energy", "program": "dft", "known_error": "In our tests it gave 0.35 to 1.6 times the measured resistivities of 37 compounds, and typically 0.85 times."}, "notes": ["The mesh of phonons stands for a supercell 12 Å wide. The electrons' smearing of 0.4 eV, with which the phonons were calculated, can hide a weak charge-density wave. For the sums over the Fermi surface, the phonons and their coupling were interpolated onto a much denser mesh.", "The resistivity that is given without an axis is the inverse of the conductivity's mean over directions, the mean free path is a mean too, and the plasma energy a root mean square.", "Spin fluctuations are left out, and if they are strong here they would add to the resistivity.", "In our tests on 20 superconductors, λ in r²SCAN was typically 1.5 times the value inferred from experiment."], "caution": "Some of these results are doubtful; see the notes after them.", "values": {"resistivity_300K_microohm_cm": 99, "principal_resistivity_300K_microohm_cm": [68, 100, 160], "directions_of_principal_resistivity": ["along b", "at 32° to c", "at 24° to a"], "resistivity_rise_300K_percent_per_K": 0.35, "resistivity_77K_microohm_cm": 20, "resistivity_of_8nm_wire_along_best_of_three_axes_300K_microohm_cm": 79, "current_weighted_mean_free_path_300K_nm": 2.0, "drude_lifetime_300K_fs": 6.1, "electronic_thermal_conductivity_by_wiedemann_franz_300K_W_per_m_K": 7.4, "plasma_energy_eV": 2.9, "principal_plasma_energy_eV": [2.2, 2.8, 3.5], "directions_of_principal_plasma_energy": ["at 26° to a", "at 34° to c", "along b"], "root_mean_square_fermi_speed_1e6_m_per_s": 0.27, "states_of_both_spins_at_fermi_level_per_eV_per_atom": 0.85, "electron_phonon_coupling_lambda": 0.71, "transport_electron_phonon_coupling": 0.74, "phonon_energy_below_which_half_of_the_transport_coupling_lies_meV": 11, "phonon_energy_below_which_half_of_the_resistivity_at_77K_lies_meV": 9.6}, "structure": {"cell": {"a": 10.274, "b": 4.228, "c": 8.187, "beta": 98.42}, "sites": [["La", "2a", 0, 0, 0], ["La", "4i", 0.3766, 0, 0.6194], ["Ni", "4i", 0.085, 0, 0.6408], ["Ni", "4i", 0.2561, 0, 0.912], ["Ga", "4i", 0.3239, 0, 0.2103]], "relaxed_in": "r²SCAN", "starting_structure": "a calculated one from the Materials Project"}, "ground_state": {"method": "r²SCAN", "program": "dft", "energy_above_hull_meV_per_atom": 18, "magnetic_order": "none"}, "notes_on_the_results": {"notes": ["The density of states is averaged over much less than 0.1 eV, and a mean over that range differs from it.", "In μΩ cm, the resistivity is 1207 times the transport coupling, λ_tr, over the square of the plasma energy in eV, times 0.98 for how fully 300 K excites the phonons, and times 0.92 for the rest: the current favours the states that scatter least, and the bands change within kT of the Fermi level. The rise with temperature and the value at 77 K are by Ziman's formula, which at 77 K lay 10 to 80% above the full Boltzmann equation in our tests.", "The mean free path is so short that a real crystal's resistivity would begin to saturate, below the value given. The wire is a square one along b, the best of three directions at right angles, whose walls scatter every electron diffusely. Wires in other directions may differ: in our two tests on cubic metals, they gave up to 7% more in NiAl, and about twice as much in ReO₃.", "The mean free path isn't scaled to the converged plasma energy, and its convergence with the mesh for the Fermi surface wasn't checked. With an eighth of the points on the mesh for the Fermi surface, the resistivity comes out within 1%, and the wire's differs by 1%. The full mesh's density of states is within 3% of the converged one. The phonons' own mesh wasn't refined. The phonons were calculated directly at none of the wavevectors that would double the primitive cell, so an instability there could be missed."]}, "run_times": {"this_property": ["r²SCAN single point (9 atoms, 60 k-points): 8 s on 4 vCPUs (Intel Xeon).", "r²SCAN single point (9 atoms, 480 k-points): 9 s on 16 vCPUs (AMD EPYC).", "r²SCAN relaxation (9 atoms, 225 k-points, 4 steps): 12 s on 16 vCPUs (AMD EPYC).", "r²SCAN DFPT electron–phonon coupling with its ground state, Boltzmann resistivity and Eliashberg equations (9 atoms, 243 k-points, 9-point q-mesh, 4,608-point fine k- and q-mesh): 1.8 h on 60 vCPUs (Intel Xeon).", "Together these used 109 vCPU-hours."]}}